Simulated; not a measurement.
{"formula": "CsCu2Sc3Te6", "space_group": "C2/m", "property": "electronic permittivity and Born charges", "method": {"name": "HSE06 perturbation theory, with the ions held, on the structure from r²SCAN+rVV10", "program": "dft", "known_error": "In our tests of HSE06 on 19 crystals without moments, the electronic permittivity was typically 2% from the measured one, and at worst 35% too low."}, "notes": ["The structure's stability wasn't tested in HSE06.", "The remaining notes are on the crystal's structure and ground state.", "r²SCAN+rVV10 puts Cu's and Ag's filled d levels too high, so such a compound's gap is typically 0.6 to 1.1 eV too narrow, and can close.", "With spin–orbit coupling a gap in r²SCAN+rVV10 is usually too narrow, so it needn't be nearer the real one than the gap without."], "caution": "Some of these results are doubtful; see the notes after them.", "values": {"electronic_permittivity": null, "refractive_index": null, "principal_refractive_indices": null, "birefringence": null, "reflectance_below_the_gap": null, "electronic_polarisability_Å3_per_formula_unit": null, "electronic_permittivity_tensor": null, "born_charges_e": null}, "structure": {"cell": {"a": 17.808, "b": 4.14, "c": 10.281, "beta": 113.4}, "sites": [["Cs", "2a", 0, 0, 0], ["Cu", "4i", 0.2744, 0, 0.0835], ["Sc", "2c", 0, 0, 0.5], ["Sc", "4i", 0.2883, 0, 0.3651], ["Te", "4i", 0.1401, 0, 0.4225], ["Te", "4i", 0.2981, 0, 0.8517], ["Te", "4i", 0.4267, 0, 0.2848]], "relaxed_in": "r²SCAN+rVV10", "starting_structure": "a calculated one from the Materials Project"}, "ground_state": {"method": "r²SCAN+rVV10", "program": "dft", "energy_above_hull_meV_per_atom": 0, "magnetic_order": "none"}, "notes_on_the_results": {"notes": ["The numbers that follow are only as calculated, and are too unsure to count as results. The response to a field didn't converge with the k-points of our usual mesh, and no finer one was run.", "Electronic permittivity ε∞, with the ions held: 8.99 along b, and from 7.91 to 8.47 in the plane of a and c, with a mean of 8.46. Well below the gap and above the vibrations, the mean gives a refractive index of 2.908, and the birefringence is 0.186.", "Born charges in e, as means over directions, with their range over an element's sites: Cs +1.63, Cu +0.85, Sc +3.64 to +3.86, Te −2.60 to −2.29.", "Where the gap without exact exchange is narrow or closed, as it is here, HSE06's electronic permittivity can be far off.", "Spin–orbit coupling more than halves the gap in r²SCAN+rVV10, so these values, which leave it out, may be far off."]}, "run_times": {"this_property": ["HSE06 single point (12 atoms, 24 k-points): 22 s on 16 vCPUs (AMD EPYC).", "HSE06 DFPT permittivity and Born charges with their ground state (12 atoms, 24 k-points): 27 min on 32 vCPUs (AMD EPYC).", "Together these used 15 vCPU-hours."]}}